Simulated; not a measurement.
{"formula": "KNaFe2I8", "space_group": "C2/m", "property": "relaxed structure and formation energy", "method": {"name": "r²SCAN+U+rVV10 (U = 2.5 eV on Fe)", "program": "our DFT code", "known_error": "On oxides and halides with a U in our tests, it missed measured formation enthalpies by 0.03 eV per atom and volumes by 2% on average. Its competing phases and elements may have used any of our builds. Put on one zero, their energies agreed within 0.13 meV per atom in nine of ten, but about one magnetic run in fifty ended in another state."}, "notes": ["A learned potential took the relaxation's first steps, and DFT finished it. No distortion of lower symmetry was looked for, except any that an order of spins or orbitals brings, so the crystal may be unstable against one.", "The values with spin–orbit coupling rest on a further run, with no atom moved and the spins started along c. All the others leave it out. In our tests on six compounds, our DFT code and VASP differed by 0.01 eV per atom on average in the coupling's effect on the formation energy.", "The hull is built from a list of measured and predicted phases of these elements, in the same method. Most of those were relaxed by a learned potential and then loosely by DFT, which in a few left the potential's cell as it was.", "The energies of the metals with a U, and of O₂, F₂ and Cl₂, each have a shift that is fitted to measured formation enthalpies.", "A label such as I1 counts that element's sites, in the structure's order.", "The formation energy is relative to bcc K, bcc Na, Fe's fitted energy and solid I₂.", "Our list of phases has no other structure of this formula, so none was compared.", "In our tests on five chlorides and bromides, the gap in r²SCAN with a U was up to 1.5 eV too narrow.", "With spin–orbit coupling a gap in r²SCAN+U+rVV10 is usually too narrow, so it needn't be nearer the real one than the gap without.", "r²SCAN+U+rVV10 can choose the wrong magnetic order, or give one to a crystal that really has none."], "values": {"formation_energy_eV_per_atom": -0.665, "energy_above_hull_meV_per_atom": 85, "band_gap_eV": 1.38, "gap_is_direct": false, "least_direct_gap_eV": 1.52, "density_g_per_cm3": 3.89, "volume_Å3_per_atom": 42.26, "magnetic_order": "antiferromagnetic", "kind_of_order_is_decided_in_this_method": true, "net_moment_μB_per_formula_unit": 0.0, "formation_energy_with_spin_orbit_eV_per_atom": -0.654, "band_gap_with_spin_orbit_eV": 1.24, "dimensions_of_bonding": 3, "is_polar": false, "nearest_neighbours_Å": {"Fe–I": 2.54, "Na–I": 3.12, "K–I": 3.51}, "neighbours": {"K": "6 I (4 at 3.51 and 2 at 3.61 Å)", "Na": "6 I (2 at 3.12 and 4 at 3.18 Å) [NaI₆ octahedron, angles 86 to 94°]", "Fe": "4 I (2 at 2.54 and 2 at 2.59 Å) [FeI₄ tetrahedron, angles 106 to 118°]", "I1": "1 Fe at 2.54 Å and 1 Na at 3.12 Å", "I2": "1 Fe at 2.54 Å and 1 K at 3.61 Å", "I3": "1 Fe at 2.59 Å, 1 Na at 3.18 Å and 1 K at 3.51 Å"}, "lowest_mixture_of_other_formulas": [{"formula": "FeI2", "space_group": "C2/m", "share_of_atoms": 0.5, "formation_energy_eV_per_atom": -0.431, "structure_is_from": "the Materials Project"}, {"formula": "KI3", "space_group": "Pnma", "share_of_atoms": 0.333, "formation_energy_eV_per_atom": -0.867, "structure_is_by_analogy": true}, {"formula": "NaI", "space_group": "Fm-3m", "share_of_atoms": 0.167, "formation_energy_eV_per_atom": -1.472, "structure_is_from": "the Materials Project"}], "energy_above_that_mixture_meV_per_atom": 85}, "structure": {"cell": {"a": 11.909, "b": 8.45, "c": 10.127, "beta": 95.63}, "sites": [["K", "2a", 0, 0, 0], ["Na", "2c", 0, 0, 0.5], ["Fe", "4i", 0.3893, 0, 0.7285], ["I", "4i", 0.2631, 0, 0.5116], ["I", "4i", 0.2944, 0, 0.9428], ["I", "8j", 0.0208, 0.2563, 0.7306]], "relaxed_in": "r²SCAN+U+rVV10 (U = 2.5 eV on Fe)", "before_relaxation": {"source": "a calculated one from the Alexandria database", "space_group": "P-3m1", "cell": {"a": 8.422, "c": 9.941}, "sites": [["K", "1a", 0, 0, 0], ["Na", "1b", 0, 0, 0.5], ["Fe", "2d", "1/3", "2/3", 0.1931], ["I", "2d", "1/3", "2/3", 0.9407], ["I", "6i", 0.167, 0.833, 0.2791]]}}, "notes_on_the_results": {"notes": ["The crystal's relaxation began in space group P-3m1 with 12 atoms in the primitive cell, and didn't keep that symmetry.", "Through its 6 I, Na shares corners with 6 Fe. Through its 4 I, Fe shares corners with 3 Na. That count leaves out K.", "Occupations of the d shells' natural orbitals, out of 1 for each spin, with U = 2.5 eV on Fe: Fe, majority 1.00 × 5 and minority 0.31 × 2, 0.29, 0.12, 0.11.", "The band gap is indirect, from the zone-boundary point k = (0, 0, 0.5) to the zone-boundary point k = (0.5, 0.5, 0). The least direct gap lies at the zone-boundary point k = (0, 0, 0.5). Here k is in the reciprocal axes of the conventional cell."]}, "run_times": {"relaxation_and_ground_state": ["The learned potential PET-OMat, first guess at the structure, which DFT may not use (12 atoms): 6 s on 4 vCPUs (AMD EPYC).", "Our DFT code, r²SCAN+U+rVV10 single point, 13 runs (spin-polarised): from 22 s (12 atoms, 36 k-points, light settings) to 48 s (24 atoms, 9 k-points, light settings) on 4 vCPUs (Intel Xeon), summing to 7.3 min.", "Our DFT code, r²SCAN+U+rVV10 single point, 15 runs (spin-polarised): from 13 s to 46 s (both of those: 24 atoms, 24 k-points, light settings) on 16 vCPUs, summing to 7.3 min.", "Our DFT code, r²SCAN+U+rVV10 relaxation, 12 runs (spin-polarised): from 15 s (12 atoms, 18 k-points, 2 steps) to 6.6 min (24 atoms, 12 k-points, 20 steps) on 16 vCPUs, summing to 25 min.", "Our DFT code, r²SCAN+U+rVV10 single point (12 atoms, 18 k-points, light settings): 43 s on 4 vCPUs (Intel Xeon).", "Our DFT code, r²SCAN+U+rVV10 single point with band energies, 4 runs (12 atoms, spin-polarised): from 20 s (16 k-points, bands at 10 k-points) to 74 s (75 k-points, bands at 35 k-points) on 16 vCPUs, summing to 2.8 min.", "Our DFT code, r²SCAN+U+rVV10+SOC single point with band energies, 2 runs (12 atoms, 16 k-points): 49 s (bands at 10 k-points) and 76 s (with a search for the band edges over many further k-points) on 16 vCPUs (Intel Xeon).", "Together these used 10 vCPU-hours."]}}